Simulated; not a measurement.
{"material": "Ir₂P on SiGe(001)", "family": "metallic compounds on silicon and germanium", "design": {"semiconductor": "SiGe", "face": "(001)", "contact": "Ir2P"}, "name": "Ir₂P on SiGe(001)", "semiconductor": "SiGe", "semiconductor_face": "(001)", "contact": "Ir2P", "contact_structure": "relaxed from COD 1539075", "contact_space_group": "Fm-3m", "spin": "none, so any magnetic order is left out", "terminating_element": null, "segregated_element": null, "method": "Periodic cells of alternating semiconductor and contact, each with two interfaces and its own orientation of the contact, which takes the strain. The learned potential PET-MAD chose each cell's endings and arrangement. Our DFT code then relaxed all but the semiconductor's middle in r²SCAN (PAW, 480 eV). A barrier joins r²SCAN's Fermi level to the bulk's HSE06 band edges through the electrostatic potential in that middle, with spin–orbit coupling in the valence edge. It and the interface energy are means of the cell's two interfaces. The interface energy is against the bulk semiconductor and the strained contact, whose strain energy is the learned potential's, at the chemical potentials given, which are in the middle of any range that is left free, and against the pure element for any added atoms. That with no reservoir has each cell at the potentials that favour it least, of those that the two crystals allow. A relaxation has settled once its forces are under 0.12 eV/Å and the next step promises under 0.03 eV, or once they are under 0.35 eV/Å and two steps have gained under 0.03 eV.", "check_against_measurements": {"summary": "This method failed its comparison with measurements on such contacts. Against published barriers of 12 compound contacts on Si and Ge, half of them sputtered nitrides and most with one reading, it was 0.30 eV off (root mean square). The difference between two contacts was 0.36 eV off, which is worse than the 0.26 eV of predicting none, and had the right sign in only 7 of 18 pairs that differ by 0.2 eV or more. Three of the nitrides, including the worst miss, had an amorphous layer at the interface, which the calculation lacks, but it fails without them too. SiGe and interface energies are unchecked. So these values are this method's, and aren't known to be a real contact's.", "properties": {}}, "notes": ["with one cell, the barrier is that of the arrangement found, and another search could give a different one", "every interface is clean and at 0 K; the search lets the outer 3 to 4 Å of each crystal mix, which for a reactive metal can take up most or all of the contact, as that may be only 11 Å thick", "the search is short and can miss the lowest arrangement, and the barriers have no image lowering or band bending", "the k-mesh is shifted to leave out the zone's centre, so states at a band's very edge aren't sampled; a negative barrier means that the Fermi level lies in the band, and its size is rough", "VASP supplied the band edges' small steps from the k-mesh to the true extrema, and the spin–orbit shift", "SiGe is an ordered crystal, which stands for the alloy with equal parts"], "electron_barrier_eV": 0.53, "hole_barrier_eV": 0.5, "hse06_band_gap_eV": 1.03, "interface_energy_J_per_m2": 0.09, "interface_energy_with_no_reservoir_J_per_m2": 0.48, "values_are": "means over the cells", "cells_without_a_result": 0, "barrier_standard_error_eV": 0.14, "barrier_standard_error_is": "from the 0.14 eV by which such a contact's cells usually scatter", "chemical_potentials_against_the_elements_eV": {"Si": 0.01, "Ge": 0.01, "Ir": -0.35, "P": -0.72}, "cells": [{"contact_face": "(100)", "contact_strains_percent": [-0.1, -0.1], "area_angstrom2": 61.5, "formula": "Ge32Ir40P16Si36", "electron_barrier_eV": 0.53, "hole_barrier_eV": 0.5, "interface_energy_J_per_m2": 0.09, "k_mesh": [4, 4, 1], "largest_force_eV_per_angstrom": 0.016, "relaxation_settled": true, "thickest_mixed_layer_angstrom": 0.0, "contact_atoms": 56, "contact_atoms_over_3.6_angstrom_from_the_semiconductors": 40, "structure_from_the_learned_potential": {"lattice_angstrom": [[7.841, 0.0, 0.0], [0.0, 7.841, 0.0], [1.959, -1.968, 35.958]], "species": ["Ir", "Ir", "Ir", "Ir", "Ir", "Ir", "Ir", "Ir", "P", "P", "P", "P", "Ir", "Ir", "Ir", "Ir", "Ir", "Ir", "Ir", "Ir", "Si", "Si", "Si", "Si", "Ge", "Ge", "Ge", "Ge", "Si", "Si", "Si", "Si", "Ge", "Ge", "Ge", "Ge", "Si", "Si", "Si", "Si", "Ge", "Ge", "Ge", "Ge", "Si", "Si", "Si", "Si", "Ge", "Ge", "Ge", "Ge", "Si", "Si", "Si", "Si", "Ge", "Ge", "Ge", "Ge", "Si", "Si", "Si", "Si", "Ge", "Ge", "Ge", "Ge", "Si", "Si", "Si", "Si", "Ge", "Ge", "Ge", "Ge", "Si", "Si", "Si", "Si", "Ge", "Ge", "Ge", "Ge", "Si", "Si", "Si", "Si", "Ir", "Ir", "Ir", "Ir", "Ir", "Ir", "Ir", "Ir", "P", "P", "P", "P", "Ir", "Ir", "Ir", "Ir", "Ir", "Ir", "Ir", "Ir", "P", "P", "P", "P", "Ir", "Ir", "Ir", "Ir", "Ir", "Ir", "Ir", "Ir", "P", "P", "P", "P"], "cartesian_positions_angstrom": [[1.956, 7.845, -15.931], [5.877, 7.845, -15.931], [1.956, 3.924, -15.931], [5.877, 3.924, -15.931], [3.917, 1.964, -15.9], [3.917, 5.885, -15.9], [7.838, 1.964, -15.9], [7.838, 5.885, -15.9], [5.877, 1.965, -14.504], [1.956, 1.965, -14.504], [5.877, 5.886, -14.504], [1.956, 5.886, -14.504], [5.877, 3.925, -13.157], [1.957, 3.925, -13.157], [1.957, 7.845, -13.157], [5.877, 7.845, -13.157], [7.837, 1.965, -13.127], [7.837, 5.886, -13.127], [3.916, 1.965, -13.127], [3.916, 5.886, -13.127], [3.916, 3.925, -11.829], [7.836, 3.925, -11.829], [7.836, 7.846, -11.829], [3.916, 7.846, -11.829], [3.921, 1.964, -10.382], [7.842, 5.884, -10.382], [3.921, 5.884, -10.382], [7.842, 1.964, -10.382], [5.882, 5.886, -9.039], [5.882, 1.966, -9.039], [1.961, 5.886, -9.039], [1.961, 1.966, -9.039], [5.882, 3.925, -7.639], [5.882, 7.846, -7.639], [1.961, 3.925, -7.64], [1.961, 7.846, -7.64], [3.92, 3.922, -6.245], [3.92, 0.001, -6.245], [0.0, 3.922, -6.244], [0.0, 0.002, -6.244], [3.921, 5.881, -4.852], [3.921, 1.96, -4.852], [0.0, 5.881, -4.852], [0.0, 1.96, -4.852], [5.881, 1.96, -3.465], [5.881, 5.881, -3.465], [1.96, 1.96, -3.465], [1.96, 5.881, -3.465], [5.881, 3.921, -2.079], [5.881, 0.0, -2.079], [1.96, 3.921, -2.079], [1.96, 0.0, -2.079], [0.0, 0.0, -0.693], [0.0, 3.921, -0.693], [3.921, 0.0, -0.693], [3.921, 3.921, -0.693], [0.0, 1.96, 0.693], [0.0, 5.881, 0.693], [3.921, 1.96, 0.693], [3.921, 5.881, 0.693], [1.96, 5.881, 2.079], [1.96, 1.96, 2.079], [5.881, 5.881, 2.079], [5.881, 1.96, 2.079], [1.96, 0.0, 3.465], [1.96, 3.921, 3.465], [5.881, 0.0, 3.465], [5.881, 3.921, 3.465], [3.921, 3.921, 4.852], [3.921, 0.0, 4.852], [7.841, 3.921, 4.852], [7.841, 0.0, 4.852], [3.922, 5.88, 6.247], [3.922, 1.959, 6.247], [7.843, 5.88, 6.248], [7.843, 1.959, 6.248], [1.961, 1.955, 7.644], [1.961, 5.876, 7.644], [5.882, 1.955, 7.644], [5.882, 5.876, 7.644], [1.96, 3.914, 8.988], [5.881, 7.835, 8.988], [5.881, 3.914, 8.988], [1.96, 7.835, 8.988], [7.838, 3.916, 10.435], [3.918, 7.837, 10.435], [3.918, 3.916, 10.435], [7.838, 7.837, 10.435], [1.958, 3.916, 11.732], [5.878, 7.837, 11.732], [5.878, 3.916, 11.732], [1.958, 7.837, 11.732], [3.918, 1.956, 11.762], [7.838, 5.877, 11.762], [7.838, 1.956, 11.762], [3.918, 5.877, 11.762], [5.878, 1.957, 13.112], [1.957, 1.957, 13.112], [1.957, 5.878, 13.112], [5.878, 5.878, 13.112], [1.958, 7.837, 14.506], [5.879, 3.917, 14.506], [5.879, 7.837, 14.506], [1.958, 3.917, 14.506], [3.918, 1.956, 14.538], [7.839, 1.956, 14.538], [3.918, 5.877, 14.538], [7.839, 5.877, 14.538], [3.917, 3.917, 15.899], [3.917, 7.838, 15.899], [7.837, 3.917, 15.899], [7.837, 7.838, 15.899], [5.877, 3.917, 17.282], [5.877, 7.837, 17.282], [1.956, 3.917, 17.282], [1.956, 7.837, 17.282], [3.917, 5.877, 17.283], [3.917, 1.956, 17.283], [-0.004, 5.877, 17.283], [-0.004, 1.956, 17.283], [1.955, 1.957, 18.667], [1.955, 5.878, 18.667], [5.876, 1.957, 18.667], [5.876, 5.878, 18.667]]}, "structure_relaxed_in_r2scan": {"lattice_angstrom": [[7.841, 0.0, 0.0], [0.0, 7.841, 0.0], [1.96, -1.964, 35.922]], "species": ["Ir", "Ir", "Ir", "Ir", "Ir", "Ir", "Ir", "Ir", "P", "P", "P", "P", "Ir", "Ir", "Ir", "Ir", "Ir", "Ir", "Ir", "Ir", "Si", "Si", "Si", "Si", "Ge", "Ge", "Ge", "Ge", "Si", "Si", "Si", "Si", "Ge", "Ge", "Ge", "Ge", "Si", "Si", "Si", "Si", "Ge", "Ge", "Ge", "Ge", "Si", "Si", "Si", "Si", "Ge", "Ge", "Ge", "Ge", "Si", "Si", "Si", "Si", "Ge", "Ge", "Ge", "Ge", "Si", "Si", "Si", "Si", "Ge", "Ge", "Ge", "Ge", "Si", "Si", "Si", "Si", "Ge", "Ge", "Ge", "Ge", "Si", "Si", "Si", "Si", "Ge", "Ge", "Ge", "Ge", "Si", "Si", "Si", "Si", "Ir", "Ir", "Ir", "Ir", "Ir", "Ir", "Ir", "Ir", "P", "P", "P", "P", "Ir", "Ir", "Ir", "Ir", "Ir", "Ir", "Ir", "Ir", "P", "P", "P", "P", "Ir", "Ir", "Ir", "Ir", "Ir", "Ir", "Ir", "Ir", "P", "P", "P", "P"], "cartesian_positions_angstrom": [[1.957, 7.843, -15.922], [5.877, 7.843, -15.922], [1.957, 3.923, -15.922], [5.877, 3.923, -15.922], [3.917, 1.962, -15.886], [3.917, 5.883, -15.886], [7.837, 1.962, -15.886], [7.837, 5.883, -15.886], [5.877, 1.962, -14.501], [1.956, 1.962, -14.501], [5.877, 5.883, -14.501], [1.956, 5.883, -14.501], [5.877, 3.923, -13.142], [1.956, 3.923, -13.142], [1.956, 7.843, -13.142], [5.877, 7.843, -13.142], [7.837, 1.962, -13.118], [7.837, 5.883, -13.118], [3.917, 1.962, -13.118], [3.917, 5.883, -13.118], [3.917, 3.922, -11.822], [7.837, 3.922, -11.822], [7.837, 7.843, -11.822], [3.917, 7.843, -11.822], [3.919, 1.961, -10.385], [7.839, 5.882, -10.385], [3.919, 5.882, -10.385], [7.839, 1.961, -10.385], [5.879, 5.883, -9.035], [5.879, 1.962, -9.035], [1.958, 5.883, -9.036], [1.958, 1.962, -9.036], [5.88, 3.922, -7.645], [5.88, 7.842, -7.645], [1.959, 3.922, -7.646], [1.959, 7.842, -7.646], [3.92, 3.921, -6.249], [3.92, 0.0, -6.249], [-0.001, 3.921, -6.249], [-0.001, 0.0, -6.249], [3.921, 5.881, -4.852], [3.921, 1.96, -4.852], [0.0, 5.881, -4.852], [0.0, 1.96, -4.852], [5.881, 1.96, -3.465], [5.881, 5.881, -3.465], [1.96, 1.96, -3.465], [1.96, 5.881, -3.465], [5.881, 3.921, -2.079], [5.881, 0.0, -2.079], [1.96, 3.921, -2.079], [1.96, 0.0, -2.079], [0.0, 0.0, -0.693], [0.0, 3.921, -0.693], [3.921, 0.0, -0.693], [3.921, 3.921, -0.693], [0.0, 1.96, 0.693], [0.0, 5.881, 0.693], [3.921, 1.96, 0.693], [3.921, 5.881, 0.693], [1.96, 5.881, 2.079], [1.96, 1.96, 2.079], [5.881, 5.881, 2.079], [5.881, 1.96, 2.079], [1.96, 0.0, 3.465], [1.96, 3.921, 3.465], [5.881, 0.0, 3.465], [5.881, 3.921, 3.465], [3.921, 3.921, 4.852], [3.921, 0.0, 4.852], [7.841, 3.921, 4.852], [7.841, 0.0, 4.852], [3.92, 5.88, 6.251], [3.92, 1.96, 6.251], [7.841, 5.88, 6.251], [7.841, 1.96, 6.251], [1.96, 1.959, 7.642], [1.96, 5.88, 7.642], [5.881, 1.959, 7.642], [5.881, 5.88, 7.642], [1.959, 3.919, 8.992], [5.88, 7.84, 8.992], [5.88, 3.919, 8.992], [1.959, 7.84, 8.992], [7.84, 3.919, 10.431], [3.919, 7.839, 10.431], [3.919, 3.919, 10.431], [7.84, 7.839, 10.431], [1.958, 3.919, 11.727], [5.879, 7.839, 11.727], [5.879, 3.919, 11.727], [1.958, 7.839, 11.727], [3.918, 1.958, 11.751], [7.839, 5.879, 11.751], [7.839, 1.958, 11.751], [3.918, 5.879, 11.751], [5.879, 1.958, 13.11], [1.958, 1.958, 13.11], [1.958, 5.879, 13.11], [5.879, 5.879, 13.11], [1.958, 7.839, 14.496], [5.878, 3.918, 14.496], [5.878, 7.839, 14.496], [1.958, 3.918, 14.496], [3.918, 1.958, 14.532], [7.839, 1.958, 14.532], [3.918, 5.879, 14.532], [7.839, 5.879, 14.532], [3.918, 3.918, 15.884], [3.918, 7.839, 15.884], [7.838, 3.918, 15.884], [7.838, 7.839, 15.884], [5.878, 3.918, 17.266], [5.878, 7.839, 17.266], [1.957, 3.918, 17.266], [1.957, 7.839, 17.266], [3.917, 5.879, 17.266], [3.917, 1.958, 17.266], [-0.003, 5.879, 17.266], [-0.003, 1.958, 17.266], [1.957, 1.958, 18.648], [1.957, 5.879, 18.648], [5.878, 1.958, 18.648], [5.878, 5.879, 18.648]]}}], "notes_on_the_results": {"notes": ["the search could add or remove atoms at the chemical potentials given, as if from a reservoir, and the interface energy includes what that gained; had the two crystals been their only source, with pure elements left over, the same cells would give 0.48 J/m², or less if those elements reacted in turn"]}, "run_times": ["structure search with the learned potential PET-MAD, 2 runs (124 to 165 atoms): 914 to 1,026 s each on 16 vCPUs (AMD EPYC).", "r²SCAN relaxation in our DFT code (124 atoms): 81 s on 16 vCPUs (AMD EPYC).", "r²SCAN single point in our DFT code (124 atoms): 485 s on 16 vCPUs (AMD EPYC)."]}